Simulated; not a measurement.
{"formula": "Mg2TeS", "space_group": "P3m1", "property": "point defect", "of": {"defect": "Li on Mg's site", "site": ["Mg", "1a", 0, 0, 0]}, "method": {"name": "r²SCAN+rVV10 supercell at one k-point, searched from several starting structures in PBEsol, corrected for its size, and set against HSE06's band edges", "program": "VASP 6.6.1, with our DFT code for the band edges and the permittivity, and pydefect 0.10.1 for the correction", "known_error": "Twenty-four acceptors' levels were 0.26 eV from measured ones on average, and mostly too deep; formation energies were 0.5 eV off for Schottky and Frenkel pairs, nearly all in halides, and a like calculation of neutral oxygen vacancies was 0.8 eV off."}, "notes": ["Only the nearest neighbours are listed, so longer bonds may be left out.", "The remaining notes are on the crystal's structure and ground state.", "The gap in r²SCAN+rVV10 is typically 20 to 30% too narrow, by our tests.", "With spin–orbit coupling a gap in r²SCAN+rVV10 is usually too narrow, so it needn't be nearer the real one than the gap without."], "caution": "Some of these results are doubtful; see the notes after them.", "structure": {"cell": {"a": 4.275, "c": 6.96}, "sites": [["Mg", "1a", 0, 0, 0], ["Mg", "1b", "1/3", "2/3", 0.4371], ["Te", "1a", 0, 0, 0.5984], ["S", "1b", "1/3", "2/3", 0.0867]], "relaxed_in": "r²SCAN+rVV10", "starting_structure": "a calculated one from the Open Quantum Materials Database"}, "values": {"stable_charges": null, "transition_levels": null, "formation_energy_with_fermi_level_at_valence_band_top_eV": null, "formation_energy_with_fermi_level_in_mid_gap_eV": null}, "ground_state": {"method": "r²SCAN+rVV10", "program": "our DFT code", "energy_above_hull_meV_per_atom": 91, "magnetic_order": "none"}, "notes_on_the_results": {"notes": ["Charges from +1 to −1 were calculated, in a supercell of 48 atoms whose images lie 11.0 Å apart. There, at one mean-value k-point, away from Γ, VASP relaxed nine defect structures with PBEsol, and then, with r²SCAN+rVV10, the best at each charge that the defect held. A relaxation stops, often at its first step in the second functional, once it is predicted to gain under 4 meV more in the first or 8 meV in the second, and that gain is counted. One that runs out of steps may have up to 50 meV left. The size correction (after Kumagai and Oba) uses a static permittivity of 7.0 to 7.7 by axis. Of two sites it is on the one that is lowest at a charge of −1, by 0.15 eV in PBEsol. Its other charges were started only there, and on another site its levels may differ.", "The band edges are HSE06's, by our DFT code, 2.4 eV apart. Aligned by the mean electrostatic potential, HSE06's valence-band top lies 0.30 eV below r²SCAN+rVV10's, and its conduction-band bottom 0.03 eV above r²SCAN+rVV10's, whose gap is 2.07 eV with the supercell's settings. These values leave out spin–orbit coupling, which narrows the ground state's gap by 0.27 eV. Unless it is said below, a deep level stays put while those edges move, so its depth changes by that edge's shift.", "The defect's levels aren't settled, since at a charge of +1 the whole cell rearranged. Started from the same rearrangement, the perfect supercell gains nothing that matters in PBEsol, so the rearrangement is the defect's own, and reaches too far for this cell.", "The study goes on without counting those runs of the defect, so none of the numbers below is settled. That leaves no calculated state at a charge of +1, though one there may be stable. It may lie far lower, so any formation energy below may be far too high, and any charge beyond those that were calculated is a guess. As the Fermi level rises through the gap, the defect's charge goes from 0 to −1. (0/−1) lies 0.07 eV above the valence-band top and 2.33 eV below the conduction-band bottom. At a charge of 0 the hole has a wide orbital made of the band's own states, so that hole's energy is counted from the valence-band top, and moves with it from r²SCAN to HSE06.", "At a charge of −1, it has 3 S at 2.61 Å and 1 Te at 2.81 Å, where Mg had 3 S at 2.54 Å and 1 Te at 2.80 Å. At a charge of 0, with one unpaired electron and 79% of the atoms' spin on eight Te, it has 3 S at 2.57 to 2.63 Å and 1 Te at 2.81 Å, where Mg had 3 S at 2.54 Å and 1 Te at 2.80 Å.", "Formation energy, not settled: 0.18 eV with the Fermi level in mid-gap (1.31 eV at the valence-band top and −1.02 eV at the conduction-band bottom), under the conditions of growth that favour the defect most, with chemical potentials, counted from the elements at 0 K, of −1.72 eV for Li and −1.97 eV for Mg, in equilibrium with solid MgTe from the Materials Project, solid Li₂Te from the Materials Project and solid MgTe₂ from the Materials Project. Where the energy is below zero, the defect would form until it had moved the Fermi level. These energies put the crystal 91 meV per atom above its competing phases of other formulas, so it is taken as level with them, which narrows the chemical potentials' range or fixes them.", "At a charge of +1 at least one starting structure didn't settle, or rearranged the whole cell, and is left out.", "These further numbers aren't settled. A state at a charge of +1 isn't counted, since the whole cell rearranged. If it is counted, then by r²SCAN+rVV10's own states, at +1, 0 and −1, the uncounted state at a charge of +1 misses being stable by 1.11 eV.", "The remaining notes are on the crystal's structure and ground state.", "Another structure of this formula, one from Alexandria in space group I-42d, lies 35 meV per atom below the crystal."]}, "run_times": {"this_property": ["Our DFT code, r²SCAN single point, 2 runs (4 atoms): 9 s (108 k-points) and 10 s (450 k-points) on 4 vCPUs (AMD EPYC).", "Our DFT code, r²SCAN single point with band energies, 2 runs (4 atoms, 108 k-points): 6 s (bands at 3 k-points) and 11 s (bands at 69 k-points) on 4 vCPUs (AMD EPYC).", "Our DFT code, HSE06 single point (4 atoms, 108 k-points): 23 s on 16 vCPUs (Intel Xeon).", "Our DFT code, r²SCAN single point with band energies (4 atoms, 240 k-points, bands at 4 k-points): 4 s on 4 vCPUs (Intel Xeon).", "Our DFT code, r²SCAN DFPT Γ-point phonons, permittivity and Born charges with their ground state (4 atoms, 196 k-points, further k-points of its own for the field's response): 49 s on 4 vCPUs (Intel Xeon).", "pydefect, finite-size charge corrections, 9 runs: 2 to 3 s each on 4 vCPUs (AMD EPYC), summing to 21 s.", "Its runs, timed or not, include those on the perfect crystal, and any on an element, but not those behind its hull of competing phases."]}}